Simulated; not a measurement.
{"formula": "CoNi2InB", "space_group": "P4/mmm", "property": "magnetic ground state among collinear orders", "method": {"name": "r²SCAN", "program": "dft", "known_error": "On metals of V to Ni other than oxides and halides in our tests, it told rightly whether a magnet has a net moment or is an antiferromagnet in 82 of 96, made strong magnets' net moments 14% too large on average, and gave moments to 13 of 22 that have no magnetic order. Its competing phases and elements may have used any of our builds. Put on one zero, their energies agreed within 0.13 meV per atom in nine of ten, but about one magnetic run in fifty ended in another state."}, "notes": ["The moments are spins alone, and a site's is that within a sphere whose radius is about 0.4 of its atom's shortest bond.", "r²SCAN puts the magnetic metals Cr, Fe and Co too low in energy beside many of their compounds, so one that has been made can seem unstable, most of all where that element is among its competing phases.", "Plain r²SCAN's moments in the antiferromagnetic metals that we tested were about right where the measured ones are large, but 1 to 2 μB too high where those are about 2 μB or less. Plain r²SCAN also gives moments, small or large, to many metals that have no magnetic order."], "caution": "Some of these results are doubtful; see the notes after them.", "structure": {"cell": {"a": 3.885, "c": 3.852}, "sites": [["Co", "1a", 0, 0, 0], ["Ni", "2e", 0, 0.5, 0.5], ["In", "1c", 0.5, 0.5, 0], ["B", "1b", 0, 0, 0.5]], "relaxed_in": "r²SCAN", "starting_structure": "a calculated one from the Alexandria database"}, "values": {"magnetic_order": "antiferromagnetic", "kind_of_order_is_decided_in_this_method": true, "net_moment_μB_per_formula_unit": 0.0, "site_moments_μB": {"Co": [1.18, -1.18]}, "list_of_orders": [{"order": "the ground state's order (spins opposed in all of the Co–Co pairs at 3.86 Å, all at 3.88 Å and none at 5.49 Å)", "energy_meV_per_magnetic_atom": -7.2}, {"order": "parallel spins", "energy_meV_per_magnetic_atom": 0}, {"order": "spins opposed in all of the Co–Co pairs at 3.86 Å, half at 3.88 Å and all at 5.49 Å", "energy_meV_per_magnetic_atom": 0.1}, {"order": "spins opposed in all of the Co–Co pairs at 3.86 Å, half at 3.88 Å and half at 5.49 Å", "energy_meV_per_magnetic_atom": 5.9}]}, "ground_state": {"method": "r²SCAN", "program": "dft", "energy_above_hull_meV_per_atom": 107}, "notes_on_the_results": {"notes": ["By their coarse meshes of k-points, the list's energies can be several meV off.", "Spins are opposed in all of the Co–Co pairs at 3.85 Å and in all at 3.89 Å. The spins form alternating (111) layers, 2.2 Å apart.", "This is the lowest state found from eight collinear starts. The list's distances and energies, per Co, are from rougher runs with fewer k-points, on the structure relaxed from parallel spins. With the two compared states relaxed and with the full k-points, this state lies 10.0 meV per Co below parallel spins. The list leaves out further states, from +50 up."]}}